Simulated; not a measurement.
{"formula": "K3Ga2(PO4)3", "space_group": "Pna2_1", "property": "orbital make-up of the electronic states", "method": {"name": "r²SCAN, with Löwdin's projections of the states", "program": "our DFT code", "known_error": "In our tests on 61 crystals, our DFT code and VASP agreed within 0.05 eV on a centre and 1 point on a share nine times in ten, but another choice of orbitals often changes a share by 10 to 60% of itself, and typically moves a centre by 0.1 eV, or by 0.3 for an early metal's d and 0.7 for a metal's p."}, "notes": ["Our DFT code projects the states on free atoms' orbitals, made orthogonal by Löwdin's method, and our own script averages over energy, so counts and shares are approximate.", "A shell's centre is the mean energy of the middle 80% of its filled states, over all its element's atoms, and its marks are the means around their 10% and 90% points. Its count includes its share of the bonds, so a formally empty shell has one too.", "What a shell has below the lowest energy that is counted, as in the 2s bands of N, O and F, is left out, so its count can be short.", "Energies are from the valence-band top, and states are counted down to −12 eV, or −17 for K 3p and Ga 4s. A shell may have gaps between its marks, so its centre is a mean and needn't be a level. Weight in a distant band can pull a mark far out, and the centre too.", "The shares of the highest filled and the lowest empty state are means over any states that are degenerate with them. Those within 0.3 eV can differ, since a flatter band nearby can outweigh that state.", "The remaining notes are on the crystal's structure and ground state.", "The gap in r²SCAN is typically 20 to 30% too narrow, by our tests."], "caution": "Some of these results are doubtful; see the notes after them.", "values": {"filled_shells": {"K 3p": {"electrons_per_atom": 6.0, "centre_eV": -11.17, "lower_mark_eV": -11.5, "upper_mark_eV": -10.9}, "Ga 4s": {"electrons_per_atom": 0.5, "centre_eV": -7.66, "lower_mark_eV": -9.3, "upper_mark_eV": -3.7}, "Ga 4p": {"electrons_per_atom": 0.8, "centre_eV": -5.08, "lower_mark_eV": -7.9, "upper_mark_eV": -2.4}, "P 3p": {"electrons_per_atom": 1.1, "centre_eV": -4.97, "lower_mark_eV": -7.1, "upper_mark_eV": -2.5}, "O 2p": {"electrons_per_atom": 5.0, "centre_eV": -2.81, "lower_mark_eV": -6.6, "upper_mark_eV": -0.6}}, "shares_within_0.3_eV_of_the_valence_band_top_percent": {"O 2p": 98, "P 3p": 1, "the rest": 2}, "shares_within_0.3_eV_of_the_conduction_band_bottom_percent": {"Ga 4s": 23, "O 2p": 7, "Ga 4p": 2, "P 3p": 1, "the rest": 67}, "shares_of_the_highest_filled_state_percent": {"O 2p": 98, "P 3p": 1, "the rest": 2}, "shares_of_the_lowest_empty_state_percent": {"Ga 4s": 22, "O 2p": 6, "P 3p": 1, "Ga 4p": 1, "the rest": 71}}, "structure": {"cell": {"a": 8.697, "b": 17.047, "c": 8.424}, "sites": [["K", "4a", 0.0084, 0.098, 0], ["K", "4a", 0.0478, 0.8527, 0.0281], ["K", "4a", 0.1804, 0.4902, 0.726], ["Ga", "4a", 0.1319, 0.3321, 0.1839], ["Ga", "4a", 0.1535, 0.6595, 0.197], ["P", "4a", 0.1517, 0.2853, 0.837], ["P", "4a", 0.2043, 0.6867, 0.8282], ["P", "4a", 0.2379, 0.9974, 0.7565], ["O", "4a", 0.0312, 0.29, 0.701], ["O", "4a", 0.0355, 0.6576, 0.8133], ["O", "4a", 0.0602, 0.2955, 0.9944], ["O", "4a", 0.0933, 0.0353, 0.6937], ["O", "4a", 0.1209, 0.556, 0.2319], ["O", "4a", 0.1822, 0.1333, 0.2509], ["O", "4a", 0.209, 0.1987, 0.8406], ["O", "4a", 0.2098, 0.7728, 0.7652], ["O", "4a", 0.219, 0.4268, 0.1438], ["O", "4a", 0.2214, 0.8435, 0.3134], ["O", "4a", 0.2318, 0.9715, 0.9276], ["O", "4a", 0.2366, 0.6931, 0.0091]], "relaxed_in": "r²SCAN", "starting_structure": "a measured one from the Crystallography Open Database"}, "ground_state": {"method": "r²SCAN", "program": "our DFT code", "energy_above_hull_meV_per_atom": 0, "magnetic_order": "none"}, "notes_on_the_results": {"notes": ["The highest energy at which K 3p holds most of the states is −10.87 eV, and the next band begins 1.25 eV above that.", "The rest of the states lies in shells that aren't named, such as most elements' outer s, or in no orbital, as between the atoms. At the conduction-band bottom it is so large that the named shells are a poor description. Most metals' empty p shells aren't projected on, so their neighbours' counts and shares take in part of that weight."]}, "run_times": {"this_property": ["Our DFT code, r²SCAN single point with density of states (80 atoms, 3×3×3 k-mesh, 196-point k-mesh for the density of states): 12 min on 16 vCPUs (AMD EPYC)."]}}